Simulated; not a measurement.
{"formula": "Zn3GaRhO6", "space_group": "R3m", "property": "Pockels effect", "method": {"name": "r²SCAN perturbation theory for χ⁽²⁾, the Raman tensors, the Born charges and the vibrations at Γ, in a clamped cell at 0 K and at low optical frequency", "program": "The DFT code, with our own scripts for combining those by Veithen, Gonze and Ghosez's formula", "known_error": "In our tests on three crystals whose gaps in r²SCAN are under 1.5 eV, CdSe's r was 0.9 times the measured one, GaAs's 1.4 times, and CuCl's had the wrong sign."}, "notes": ["r is in Voigt's notation, with x along a and z along c. Symmetry gives the entries that aren't listed, and all change sign in the inverted crystal.", "Each largest value is over all polarisations of the light and directions of the field. The field's sense, which isn't given, is the one that makes r positive, and its parts' signs follow that.", "A field E changes the refractive index n by −n³rE/2.", "r²SCAN can make the gap of an oxide of Zn far too narrow and the electrons' response too large, as in our tests it made ZnO's d₃₃ three times what Zu et al. (arXiv:2304.14532) measured.", "The remaining notes are on the crystal's structure and ground state.", "The gap of an oxide of Zn, Cd, In or tetravalent Sn in r²SCAN is often half the real one."], "structure": {"cell": {"a": 3.224, "c": 41.029}, "sites": [["Zn", "3a", 0, 0, 0], ["Zn", "3a", 0, 0, 0.1286], ["Zn", "3a", 0, 0, 0.5258], ["Ga", "3a", 0, 0, 0.3976], ["Rh", "3a", 0, 0, 0.2629], ["O", "3a", 0, 0, 0.0644], ["O", "3a", 0, 0, 0.1766], ["O", "3a", 0, 0, 0.3493], ["O", "3a", 0, 0, 0.4461], ["O", "3a", 0, 0, 0.5735], ["O", "3a", 0, 0, 0.9524]], "relaxed_in": "r²SCAN", "starting_structure": "a calculated one, made by putting other elements into a structure from the Materials Project or the Crystallography Open Database and relaxing it with the learned potential PET-OMat"}, "values": {"largest_r_pm_per_V": 0.75, "largest_n3r_pm_per_V": 8.41, "largest_n3r_over_the_permittivity_along_the_field_pm_per_V": 0.84, "of_the_largest_r": {"light_polarised": "at θ = 52° from z and φ = −30° from x", "field": "at θ = 55° from z and φ = −30° from x", "electrons_part_pm_per_V": 0.53, "ions_part_pm_per_V": 0.22, "clamped_permittivity_along_the_field": 10.0, "vibrations_that_give_most": [{"frequency_cm-1": 366, "part_pm_per_V": 0.15, "kinetic_energy": "65% on O and 29% on Ga"}, {"frequency_cm-1": 242, "part_pm_per_V": 0.1, "kinetic_energy": "61% on Zn, 17% on Rh and 14% on O"}, {"frequency_cm-1": 436, "part_pm_per_V": -0.1, "kinetic_energy": "87% on O and 12% on Zn"}]}, "r_pm_per_V": {"r51": -0.49, "r13": -0.44, "r33": -0.42, "r22": -0.22}, "electrons_parts_pm_per_V": {"r51": -0.45, "r13": -0.37, "r33": 0.0, "r22": -0.08}, "ions_parts_pm_per_V": {"r51": -0.04, "r13": -0.07, "r33": -0.42, "r22": -0.14}, "refractive_indices_for_light_polarised": {"across c": 2.322, "along c": 2.092}}, "ground_state": {"method": "r²SCAN", "program": "dft", "energy_above_hull_meV_per_atom": 32, "magnetic_order": "none"}, "notes_on_the_results": {"notes": ["The electrons' response keeps r²SCAN's own gap, which is about 0.9 eV on its k-mesh, though a mesh can miss the band edges. The cell is clamped, as above its acoustic resonances, so the part that a piezoelectric strain adds is left out.", "The product n³r is largest for about the same light and field as r.", "The ratio of n³r to the clamped permittivity along the field is largest for about the same light and field as r."]}, "run_times": {"this_property": ["r²SCAN DFPT Raman tensors and χ⁽²⁾ with their ground state (11 atoms, 100 k-points, 675-point k-mesh for the density and further k-points of its own for the field's response): 9.1 min on 16 vCPUs (Intel Xeon).", "r²SCAN DFPT Γ-point phonons, permittivity and Born charges with their ground state (11 atoms, 200 k-points, further k-points of its own for the field's response): 44 s on 16 vCPUs (AMD EPYC).", "Together these used 2.6 vCPU-hours."]}}